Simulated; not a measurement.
{"formula": "GaGeMoO6", "space_group": "P4_2nm", "property": "band gap and magnetic moments under pressure", "method": {"name": "r²SCAN+U (U = 2.7 eV on Mo), from cells of slightly less and more volume with the shape and atoms relaxed, at 0 K", "program": "dft", "known_error": "In our tests of r²SCAN on nine mostly stiff crystals without moments, the gap's dE/d ln V was on average 1.0 eV from the measured one and its dE/dP 7 meV per GPa, though a soft crystal's error per GPa can be many times that, and those tests say nothing of a magnet's slopes."}, "notes": ["The remaining notes are on the crystal's structure and ground state.", "The gap in r²SCAN+U may be too narrow, but a U on Mo or W can also open a gap in a crystal that is really a metal.", "r²SCAN+U can choose the wrong magnetic order, or give one to a crystal that really has none.", "A U can give moments to a compound with one d electron that really has none, as it does the metal SrVO₃, and VO₂, whose ions really pair."], "caution": "Some of these results are doubtful; see the notes after them.", "values": {"gap_slope_with_pressure_meV_per_GPa": 4.1, "gap_slope_with_log_volume_eV": -1.01, "least_direct_gap_slope_with_log_volume_eV": -0.93, "log_moment_slope_with_log_volume": 0.57, "hydrostatic_bulk_modulus_GPa": 244}, "structure": {"cell": {"a": 4.493, "c": 9.019}, "sites": [["Ga", "2a", 0, 0, 0], ["Ge", "2a", 0, 0, 0.3344], ["Mo", "2a", 0, 0, 0.6669], ["O", "4c", 0.1924, 0.1924, 0.4959], ["O", "4c", 0.1955, 0.1955, 0.1739], ["O", "4c", 0.203, 0.203, 0.8348]], "relaxed_in": "r²SCAN+U (U = 2.7 eV on Mo)", "starting_structure": "a calculated one from the Alexandria database"}, "ground_state": {"method": "r²SCAN+U", "program": "dft", "energy_above_hull_meV_per_atom": 6, "band_gap_eV": 2.09, "magnetic_order": "antiferromagnetic"}, "notes_on_the_results": {"notes": ["With 2% less and more volume (steps of 0.02 in ln V), and the shape and atoms relaxed, in the same magnetic order, the pressure changes by +5.13 and −4.64 GPa, which is a bulk modulus of 244 GPa. Each 1% of volume changes a by 0.39% and c by 0.22%.", "The r²SCAN+U gap changes by +20 meV when squeezed and by −20 meV when stretched, so dE/d ln V is −1.01 eV and dE/dP is 4.1 meV per GPa.", "The least direct gap changes by +18 meV when squeezed and by −19 meV when stretched, so its dE/d ln V is −0.93 eV and its dE/dP is 3.8 meV per GPa.", "The integral of the spin density's size, which is 0.13 μB per atom, changes by −1.10% when squeezed and by +1.18% when stretched, so d ln m/d ln V is 0.57.", "A slope of under 1 eV in the volume is within the method's error, so even its sign is unsure."]}, "run_times": {"this_property": ["r²SCAN+U relaxation in a fixed cell, 5 runs (18 atoms, 196 k-points, spin-polarised): from 18 s (3 steps) to 47 s (5 steps) on 16 vCPUs (AMD EPYC), summing to 2.9 min.", "r²SCAN+U single point with band energies, 3 runs (18 atoms, 196 k-points, bands at 48 k-points, spin-polarised): 23 to 24 s each on 16 vCPUs (AMD EPYC), summing to 71 s.", "Together these used 65 vCPU-minutes."]}}